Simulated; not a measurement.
{"formula": "GaAlN2", "space_group": "P3m1", "property": "lattice thermal conductivity", "of": {"temperature_K": 600}, "method": {"name": "the phonons' Boltzmann equation with three-phonon, four-phonon and isotope scattering, and wave-like tunnelling between branches, on forces from r²SCAN", "program": "The DFT code, phono3py 4.13 and FourPhonon 1.3, with our own scripts for the force constants", "known_error": "In our test of r²SCAN near 300 K on 44 crystals that are bonded in three dimensions, it lay typically 13% above single crystals' measured values and 50% above polycrystals', and one in ten was off by a factor of 2."}, "notes": ["Ga and Al are ordered here on sites with like surroundings, over which a real sample may mix them at random. The conductivity is the ordered model's. Scattering by disorder is left out, so the disordered alloy's may be several times lower, above all where it mixes unlike masses.", "The conductivity is a mean over directions, for the perfect lattice as it is at 0 K, whether or not that survives to this temperature.", "The force constants were fitted to the forces in 150 randomly displaced supercells, with Born charges found by perturbation theory with r²SCAN.", "The strongest bonds set the cubic forces' share, which says little of a loosely held atom.", "The carriers' medians are weighted by the heat that each mode carries, and that of the free path needn't be the product of the other two. These medians follow whichever modes still carry the heat, so more scattering can raise them.", "Branches are counted from the lowest at each wavevector.", "The phonons' mesh has 3,971 wavevectors, and a listed mode's share of the heat is that of all its equivalent wavevectors together. The modes nearest Γ also stand for the longer waves that the mesh misses, so their shares, and those of the lowest frequencies, depend on the mesh.", "The grains' walls are taken to scatter every phonon.", "Wavevectors q are in the reciprocal axes of the conventional cell.", "The remaining notes are on the crystal's structure and ground state.", "The gap in r²SCAN is typically 20 to 30% too narrow, by our tests."], "values": {"conductivity_W_per_m_K": 74, "conductivity_by_axis_W_per_m_K": {"a": 85, "b": 85, "c": 52}, "isotopically_pure_conductivity_W_per_m_K": 76, "conductivity_in_100_nm_grains_W_per_m_K": 32, "lattice_thermal_diffusivity_mm2_per_s": 22, "isochoric_heat_capacity_MJ_per_m3_K": 3.36, "heat_carriers": {"median_free_path_nm": 150, "median_speed_km_per_s": 4.7, "median_lifetime_ps": 31, "percent_of_heat_capacity_that_carries_half_the_heat": 1.3}, "frequency_below_which_heat_is_carried_cm-1": {"50%": 115, "90%": 303}, "percent_of_heat_by_frequency_cm-1": {"0 to 50": 13, "50 to 100": 30, "100 to 150": 21, "150 to 200": 12, "200 to 250": 5, "250 to 300": 8, "300 to 350": 5, "350 to 400": 2, "over 400": 4}, "percent_of_heat_by_branch": {"1": 29, "2": 26, "3": 26, "4": 8, "5": 7, "6": 2, "7 to 12": 1}, "modes_that_carry_the_most_heat": [{"branch": 3, "at": "q = (1/19, 0, 0)", "equivalent_wavevectors": 6, "frequency_cm-1": 57, "speed_km_per_s": 8.7, "lifetime_ps": 230, "percent_of_heat": 6.3}, {"branch": 2, "at": "q = (1/19, 0, 0)", "equivalent_wavevectors": 6, "frequency_cm-1": 33, "speed_km_per_s": 5.0, "lifetime_ps": 420, "percent_of_heat": 3.8}, {"branch": 1, "at": "q = (1/19, 0, 0)", "equivalent_wavevectors": 6, "frequency_cm-1": 30, "speed_km_per_s": 4.7, "lifetime_ps": 340, "percent_of_heat": 2.7}, {"branch": 3, "at": "q = (1/19, 0, 1/11)", "equivalent_wavevectors": 6, "frequency_cm-1": 74, "speed_km_per_s": 8.3, "lifetime_ps": 100, "percent_of_heat": 2.2}, {"branch": 1, "at": "q = (0, 1/19, 1/11)", "equivalent_wavevectors": 6, "frequency_cm-1": 43, "speed_km_per_s": 4.8, "lifetime_ps": 270, "percent_of_heat": 1.9}, {"branch": 3, "at": "q = (0, 1/19, 1/11)", "equivalent_wavevectors": 6, "frequency_cm-1": 75, "speed_km_per_s": 8.3, "lifetime_ps": 86, "percent_of_heat": 1.9}, {"branch": 1, "at": "q = (1/19, 0, 1/11)", "equivalent_wavevectors": 6, "frequency_cm-1": 43, "speed_km_per_s": 4.8, "lifetime_ps": 170, "percent_of_heat": 1.3}, {"branch": 3, "at": "q = (1/19, 1/19, 1/11)", "equivalent_wavevectors": 12, "frequency_cm-1": 108, "speed_km_per_s": 7.8, "lifetime_ps": 39, "percent_of_heat": 1.2}], "heat_capacity_weighted_anharmonic_linewidth_percent_of_frequency": 0.74, "cubic_forces_at_classical_thermal_displacements_percent_of_harmonic": 18, "four_phonon_percent_of_heat_carrying_phonons_scattering": 6, "tunnelling_percent_of_conductivity": 0}, "structure": {"cell": {"a": 3.143, "c": 5.093}, "sites": [["Ga", "1a", 0, 0, 0], ["Al", "1b", "1/3", "2/3", 0.498], ["N", "1a", 0, 0, 0.3851], ["N", "1b", "1/3", "2/3", 0.8698]], "relaxed_in": "r²SCAN", "starting_structure": "a calculated one from the Materials Project"}, "ground_state": {"method": "r²SCAN", "program": "dft", "energy_above_hull_meV_per_atom": 8, "magnetic_order": "none"}, "notes_on_the_results": {"notes": ["The conductivity would be 7% higher without four-phonon scattering, and 3% lower in the relaxation-time approximation.", "Our own correction for the longest sound waves, which phono3py's mesh samples poorly, gives 10% of the conductivity.", "A separate calculation of its harmonic spectrum, by frozen waves, found no imaginary mode at its own wavevectors."]}, "run_times": {"this_property": ["Drawing of randomly displaced supercells: 1 s on 4 vCPUs (AMD EPYC).", "r²SCAN single point, 154 runs: from 3 s (16 atoms, 2×2×2 k-mesh) to 17 s (32 atoms, 24 k-points) on 4 vCPUs (AMD EPYC), summing to 18 min.", "r²SCAN DFPT permittivity and Born charges with their ground state (4 atoms, 243 k-points, 243-point k-mesh for the density and further k-points of its own for the field's response): 9 s on 4 vCPUs (Intel Xeon 6975P-C).", "phono3py and FourPhonon, phonon Boltzmann transport with three-phonon scattering and randomly sampled four-phonon processes, after a fit of force constants to given forces (4 atoms, 3,971 three-phonon q-points): 4.0 min on 16 vCPUs (Intel Xeon).", "Together these used 2.3 vCPU-hours."]}}